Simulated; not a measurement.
{"material": "amorphous B₇₅N₁₅Si₁₀ at 2.356 g/cm³", "nominal_atomic_percent": {"B": 75.0, "N": 15.0, "Si": 10.0}, "how_its_cells_were_made": "Learned potentials (NEPs) cooled 6 melts of about 100 atoms (starting temperature 2700 to 3600 K) at 6 to 130 K/ps, at the stated density. Of several coolings of each, the amorphous one of lowest energy was annealed by the learned potential PET-MAD. The amorphous ones were 6 from NEP89. VASP, in r²SCAN+rVV10 without spin, then relaxed each glass's atoms at 0 K. Springs hindered gas molecules from forming while it was hot. The density is an input. So fast a quench leaves far more dangling bonds than a real film has, and the composition may really crystallise or unmix.", "cell": "Number 1 of 6. One cell's values scatter about the glass's.", "atoms_in_the_cell": {"B": 75, "N": 15, "Si": 10}, "structure": {"method": "A learned potential's quench, last relaxed in r²SCAN+rVV10 by our DFT code.", "cubic_cell_side_angstrom": 9.717, "positions_angstrom": {"B": [[0.12, 2.47, 3.9], [3.19, 8.86, 0.33], [8.34, 8.89, 0.45], [1.4, 3.17, 7.13], [0.74, 9.37, 6.35], [1.86, 6.74, 4.94], [3.22, 3.67, 7.69], [3.9, 2.86, 1.04], [0.44, 5.91, 3.95], [6.74, 1.85, 1.61], [1.78, 1.15, 2.0], [9.46, 8.0, 7.11], [1.25, 3.52, 5.49], [8.41, 4.49, 6.92], [2.46, 7.47, 3.47], [3.05, 9.54, 2.07], [7.65, 7.42, 6.98], [6.16, 2.59, 7.12], [3.53, 1.73, 2.35], [4.67, 8.06, 0.27], [7.2, 5.81, 7.11], [7.96, 0.91, 0.69], [1.65, 4.8, 7.84], [1.91, 6.17, 9.05], [7.68, 3.16, 7.83], [2.5, 8.96, 6.71], [5.9, 3.65, 5.68], [6.16, 3.62, 8.65], [1.39, 7.72, 6.3], [0.89, 4.09, 4.01], [5.82, 5.32, 8.15], [0.87, 1.72, 8.05], [1.75, 9.03, 8.97], [7.22, 4.83, 5.64], [5.73, 3.16, 0.54], [7.3, 7.93, 1.45], [1.33, 5.17, 5.25], [7.55, 0.19, 8.95], [8.84, 8.55, 8.57], [1.64, 9.37, 1.01], [7.59, 3.12, 6.03], [0.76, 7.53, 8.64], [1.47, 6.38, 2.3], [7.64, 5.62, 4.23], [0.69, 7.87, 1.81], [4.95, 6.41, 9.23], [2.93, 2.98, 9.34], [0.29, 8.47, 0.28], [6.27, 0.41, 0.77], [8.36, 2.09, 4.73], [5.08, 1.63, 1.07], [3.46, 5.97, 4.79], [0.55, 6.66, 0.5], [0.6, 4.72, 2.54], [3.34, 5.83, 0.27], [5.56, 5.26, 6.36], [1.83, 0.45, 7.67], [5.8, 6.97, 1.04], [2.63, 4.59, 9.13], [5.71, 8.64, 1.61], [3.42, 7.3, 9.15], [2.24, 7.58, 7.95], [4.74, 5.6, 1.09], [7.15, 8.47, 5.49], [7.27, 6.19, 1.8], [4.95, 3.91, 7.3], [2.49, 2.04, 7.93], [2.71, 2.67, 6.12], [7.55, 4.78, 8.51], [4.57, 0.02, 0.84], [3.16, 5.85, 2.27], [8.59, 7.48, 5.57], [0.44, 4.57, 6.73], [4.25, 2.02, 3.94], [6.5, 0.08, 7.65]], "N": [[9.43, 4.12, 1.51], [5.75, 1.14, 7.07], [3.32, 8.6, 3.2], [4.45, 6.18, 5.86], [5.3, 0.79, 4.18], [8.82, 6.68, 4.28], [4.98, 4.13, 1.46], [6.91, 5.44, 3.03], [0.6, 1.74, 2.64], [3.88, 5.42, 3.48], [6.51, 8.45, 6.95], [3.86, 8.98, 6.15], [5.47, 3.2, 4.18], [3.54, 1.95, 5.28], [6.02, 8.02, 4.62]], "Si": [[8.76, 1.84, 8.71], [5.38, 4.57, 3.12], [6.68, 1.9, 3.65], [8.87, 0.06, 4.94], [4.62, 0.77, 5.85], [5.1, 8.87, 3.44], [9.17, 2.39, 1.45], [8.62, 5.39, 0.5], [8.78, 8.12, 2.97], [5.03, 7.75, 6.02]]}}, "density": {"method": "It's an input.", "g_per_cm3": 2.36}, "pressure": {"method": "The static pressure at that density, in r²SCAN+rVV10 by our DFT code.", "known_error": "It was within 1.5 GPa of VASP's in 19 films. It depends on the quench, and isn't a prediction of a deposited film's stress.", "gpa": -5.9}, "thermal_conductivity": {"method": "Calculated by the harmonic theory of Allen and Feldman, in r²SCAN+rVV10 without spin, by our plane-wave PAW DFT code. That relaxed the cell's atoms again at its volume, to 0.003 eV/Å, and found its force constants by perturbation theory, at 500 eV and the k-point (¼, ¼, ¼). They were interpolated to 4×4×4 wavevectors. The long-ranged forces of the Born charges are left out in this cell, where the filled and empty levels at that k-point, which may be a defect's, lie within 0.5 eV, and the levels there are smeared by 0.05 eV. A mode's diffusivity sums its couplings to the others by the heat flux, and we gave that sum's delta function a Gaussian's standard deviation of 2 meV, which is four spacings of the lower half of the modes. The modes have Bose–Einstein statistics, and the structure is frozen at every temperature. Anharmonicity, the long free paths of sound waves, any electrons' heat and a film's interfaces are left out.", "known_error": "It failed its check, and can read far too low. For 17 films of silicon nitride, silicon and carbon at room temperature, it gave a median 0.7 of the measured value, and 0.4 to 1.0 for eight in ten. It told them apart no better than one constant does. Hydrogenated silicon came out at a third of the measured value, and a bulk diamond-like carbon at under a tenth. Three carbon films read 0.8 to 1.5 at room temperature, and 0.4 to 0.9 at 100 K.", "cautions": ["Some of these results are doubtful; see the notes after them."], "at_300_k_w_per_m_k": 1.33, "along_x_y_and_z_at_300_k_w_per_m_k": [1.23, 1.4, 1.36], "by_temperature_w_per_m_k": {"100 K": 0.441, "150 K": 0.744, "200 K": 0.995, "250 K": 1.19, "300 K": 1.33, "400 K": 1.52, "500 K": 1.63, "600 K": 1.7}, "notes_on_the_results": {"cautions": ["In this cell, halving or doubling the Gaussian changes the value at 100 K by 24%."]}}, "run_times": ["r²SCAN+rVV10 relaxation, perturbation theory and Allen–Feldman sums in our DFT code (100 atoms): 323 s on 16 vCPUs (AMD EPYC)."]}